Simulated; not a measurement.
{"material": "amorphous SiO₂/largely crystalline HfO₂ with an oxide layer of 75% Y and 25% B", "family": "dipole layers between amorphous silica and largely crystalline hafnia", "design": {"dopant": "Y", "codopant": "B", "share": 25}, "added_cations_1e14_per_cm2": {"B": 1.81, "Y": 5.44}, "method": "Learned potentials made this structure. NEP89 quenched the two films, and PET-MAD relaxed them, and then, with every mass set to 25 u, melted the middle of the stack at 5000 K, held it at 3200 K for 4.5 ps, cooled it to 1400 K in 9 ps and then to 100 K, and relaxed it. r²SCAN at 500 eV (PAW, Γ point, dipole correction) then relaxed it for up to 12 steps, towards 0.12 eV/Å. Atoms tagged 0 stayed where the potentials put them, and those tagged 2 moved as one body. The undoped stacks' and crystalline oxides' values were calculated beforehand in the DFT code, with the same PAW files. A threshold shift is the vacuum step of a blank, which is the same stack with a layer of HfO₂, less this stack's.", "check_against_measurements": "This method missed its check: for six elements, differences between mean shifts were 0.32 V off, where 0.25 was allowed and predicting no change gives 0.44. That supports a large change's direction, and not its size. The other quantities are unchecked. No measured shift was compared for B. Measured with Y alone, in other stacks: −0.14 V for 0.1 nm of its oxide, and −0.22 V for 0.7 nm (Zheng et al., IEEE Transactions on Electron Devices, 2022).", "limits": "There is no silicon channel, gate metal or fixed charge, and the layer was put at the interface by hand. The potentials have no explicit long-range electrostatics. PET-MAD's energies favour large dipoles more than r²SCAN's do, so it probably exaggerates differences between layers. The slab's free faces can set its gap. The melt's height is fixed by an assumed volume for each oxide, which the added thickness mostly repeats.", "note": "This is one small glass. Its step scatters from glass to glass by 0.6 to 1.2 V, depending on the layer, so only the mean of many is a prediction. A state's shares are as the DFT code divides it among the atoms, and another division would give other shares.", "zero_of_the_shifts": "The blank only adds HfO₂ to HfO₂, which should shift nothing, yet its vacuum step lies 0.26 ± 0.05 V from that of the stack with no layer, for an unknown cause. So the zero of these shifts is unsure by about that much, and those from the blank were mostly more negative than the measured ones.", "threshold_shift_of_all_cells_V": {"mean": -0.289, "standard_error": 0.069, "cells": 127, "mean_from_the_stack_with_no_layer": -0.021}, "r2SCAN": {"vacuum_step_hafnia_less_silica_eV": -1.644, "slab_gap_eV": 3.5, "highest_filled_state_shares": {"O": 0.93, "Si": 0.01, "Hf": 0.0, "Y": 0.05, "B": 0.0}, "lowest_empty_state_shares": {"O": 0.49, "Si": 0.0, "Hf": 0.47, "Y": 0.04, "B": 0.0}, "threshold_shift_V": 0.646, "largest_force_left_eV_per_angstrom": 0.097, "dopants": {"B": {"effective_coordination_number": 2.93, "oxygen_bond_angstrom": 1.379, "share_of_its_oxygens_on_Si": 0.17, "share_of_its_oxygens_on_Hf": 0.67}, "Y": {"effective_coordination_number": 4.63, "oxygen_bond_angstrom": 2.233, "share_of_its_oxygens_on_Si": 0.42, "share_of_its_oxygens_on_Hf": 0.58}}, "Si_O_Si_bridges": 42, "oxygens_on_one_Si": 12, "O_O_bonds": 0}, "structure_from_the_learned_potentials": {"cell_angstrom": [10.5, 10.5, 29.0], "elements": "O O Si Si Si Si O Si O O O Si O O O O O O O O Si Si Si Si O O O O O O O Si O O O O O O Si O Si O O O Si Si Si Si O O Si Si Si O O O Si O O O O O O Si Si Si O O O O O O Hf O O O Hf O Hf O O Hf Hf O Hf O O O O Hf O Hf Hf O O O O O O O O O O O O O O O O Hf O O Hf Hf O Hf O O O O Hf Hf Hf O Hf Hf Hf Hf O O O O O O Hf O O O O Hf Hf O O Hf O O Y Y Y O Y O O O O Y O B Y O O O B O", "tags": "01000011111001110101001001000010001001101101101111101111101100010011000011211122222122212221112211222121211111121222211212121221121122211211212111111111111111111111", "positions_angstrom": [[1.488, 1.186, 6.872], [3.325, 1.421, 9.572], [5.208, 3.607, 6.216], [2.001, 6.512, 8.437], [0.108, 1.765, 7.566], [2.524, 10.424, 6.646], [8.072, 1.21, 14.603], [0.114, 10.172, 11.466], [10.063, 3.946, 11.752], [5.347, 1.577, 15.561], [7.218, 1.111, 9.946], [10.142, 4.735, 7.866], [2.964, 9.984, 8.165], [10.253, 6.43, 10.707], [4.668, 9.816, 10.331], [9.901, 0.096, 12.856], [0.076, 7.246, 5.072], [1.987, 9.333, 16.561], [6.92, 10.474, 6.084], [5.194, 8.146, 12.375], [5.449, 0.636, 6.418], [6.545, 5.991, 6.357], [3.974, 3.82, 11.133], [3.738, 6.014, 6.081], [5.057, 3.62, 7.832], [6.75, 3.7, 9.656], [7.717, 6.801, 5.602], [5.443, 2.107, 5.739], [2.614, 6.814, 5.248], [1.752, 9.341, 5.714], [2.176, 7.114, 9.914], [5.653, 4.68, 8.895], [9.348, 0.839, 7.057], [1.266, 7.563, 7.44], [7.112, 9.136, 10.784], [9.539, 5.99, 7.046], [3.376, 6.123, 7.666], [4.129, 9.363, 14.56], [2.832, 5.628, 13.311], [9.103, 8.836, 6.187], [5.712, 9.471, 11.552], [0.63, 1.939, 9.112], [10.342, 3.314, 7.086], [9.5, 10.236, 10.268], [6.724, 2.49, 10.716], [9.23, 7.217, 6.001], [1.886, 1.878, 10.164], [0.475, 8.663, 16.46], [4.505, 4.913, 10.021], [9.267, 4.502, 9.21], [9.364, 5.035, 10.77], [4.172, 0.146, 9.043], [4.71, 8.018, 13.969], [7.562, 8.754, 16.73], [1.75, 6.398, 12.412], [0.85, 8.737, 11.492], [1.094, 7.169, 11.148], [7.96, 9.428, 8.281], [1.244, 0.877, 11.292], [7.573, 2.481, 12.116], [6.523, 4.466, 5.79], [3.907, 4.44, 5.653], [3.986, 0.092, 5.898], [7.944, 10.121, 9.8], [1.427, 7.761, 5.824], [8.323, 10.082, 6.855], [3.861, 4.668, 12.508], [2.453, 3.266, 10.846], [5.176, 6.732, 5.89], [1.083, 5.178, 8.477], [6.45, 5.825, 8.008], [5.37, 0.556, 8.038], [8.289, 4.253, 18.884], [5.146, 2.651, 11.346], [7.484, 4.312, 22.106], [0.593, 0.698, 18.156], [4.001, 6.868, 19.788], [7.092, 2.94, 19.618], [7.484, 8.093, 23.484], [0.489, 6.847, 21.903], [3.984, 4.318, 22.115], [5.734, 5.429, 22.389], [3.982, 8.096, 23.49], [0.361, 7.353, 15.581], [5.734, 0.185, 22.397], [0.484, 4.317, 22.115], [9.234, 1.547, 23.877], [8.564, 7.769, 13.199], [2.233, 1.552, 23.884], [3.984, 2.848, 23.508], [5.734, 1.549, 23.875], [0.608, 6.695, 19.572], [6.98, 6.725, 16.38], [7.874, 9.068, 19.116], [2.234, 9.244, 23.921], [2.234, 3.997, 23.928], [6.102, 7.524, 14.691], [2.226, 2.87, 19.641], [9.23, 3.993, 23.926], [0.487, 9.571, 22.105], [3.976, 1.599, 21.922], [5.744, 5.761, 20.31], [2.232, 6.802, 23.868], [2.207, 0.412, 20.263], [7.482, 1.595, 21.92], [1.959, 3.768, 16.476], [9.299, 5.704, 20.197], [2.277, 8.067, 19.726], [4.356, 3.039, 18.121], [5.898, 3.438, 16.409], [7.647, 6.194, 18.279], [3.972, 6.847, 21.904], [7.467, 1.026, 19.745], [0.486, 8.094, 23.489], [5.736, 9.24, 23.916], [2.234, 0.19, 22.402], [7.484, 9.567, 22.098], [0.286, 8.297, 18.121], [7.922, 5.414, 11.355], [3.982, 9.572, 22.105], [1.94, 9.7, 18.581], [0.484, 2.848, 23.509], [3.922, 1.606, 19.549], [9.235, 6.797, 23.857], [0.49, 1.767, 19.815], [9.234, 5.428, 22.389], [2.234, 5.434, 22.393], [7.096, 7.301, 19.862], [5.605, 5.345, 16.506], [5.737, 3.994, 23.927], [3.594, 0.312, 18.059], [9.82, 2.992, 18.732], [5.732, 6.8, 23.855], [0.486, 1.599, 21.922], [7.484, 2.846, 23.505], [2.176, 5.528, 20.22], [7.774, 3.428, 17.08], [9.233, 9.238, 23.914], [8.37, 5.854, 15.374], [6.381, 1.801, 13.785], [9.235, 0.184, 22.398], [5.604, 0.541, 20.223], [7.482, 6.841, 21.901], [2.573, 4.374, 18.283], [3.704, 6.738, 14.084], [5.958, 0.14, 12.645], [9.664, 2.368, 13.093], [9.423, 1.625, 16.589], [7.376, 6.132, 13.223], [6.356, 3.693, 14.447], [0.06, 5.236, 15.786], [5.413, 8.166, 19.393], [3.663, 5.953, 18.112], [0.675, 5.447, 18.028], [1.993, 4.653, 14.354], [3.461, 0.464, 15.749], [2.614, 2.268, 14.731], [2.236, 3.461, 15.151], [8.574, 9.435, 14.331], [10.022, 9.895, 15.944], [7.781, 0.458, 17.761], [9.325, 0.596, 20.343], [7.758, 9.539, 17.825], [10.099, 3.096, 15.12]]}, "structure_after_r2SCAN": {"cell_angstrom": [10.5, 10.5, 29.0], "elements": "O O Si Si Si Si O Si O O O Si O O O O O O O O Si Si Si Si O O O O O O O Si O O O O O O Si O Si O O O Si Si Si Si O O Si Si Si O O O Si O O O O O O Si Si Si O O O O O O Hf O O O Hf O Hf O O Hf Hf O Hf O O O O Hf O Hf Hf O O O O O O O O O O O O O O O O Hf O O Hf Hf O Hf O O O O Hf Hf Hf O Hf Hf Hf Hf O O O O O O Hf O O O O Hf Hf O O Hf O O Y Y Y O Y O O O O Y O B Y O O O B O", "tags": "01000011111001110101001001000010001001101101101111101111101100010011000011211122222122212221112211222121211111121222211212121221121122211211212111111111111111111111", "positions_angstrom": [[1.488, 1.186, 6.872], [3.332, 1.442, 9.55], [5.208, 3.607, 6.216], [2.001, 6.512, 8.437], [0.108, 1.765, 7.566], [2.524, 10.424, 6.646], [7.957, 1.476, 14.497], [0.072, 10.249, 11.451], [10.089, 4.099, 11.701], [5.126, 1.829, 15.297], [7.191, 1.112, 9.912], [10.142, 4.735, 7.866], [2.964, 9.984, 8.165], [10.184, 6.556, 10.595], [4.661, 9.892, 10.369], [9.816, 0.216, 12.796], [0.076, 7.246, 5.072], [1.775, 9.609, 16.332], [6.92, 10.474, 6.084], [5.147, 8.155, 12.267], [5.449, 0.636, 6.418], [6.545, 5.991, 6.357], [3.962, 3.847, 11.138], [3.738, 6.014, 6.081], [5.057, 3.62, 7.832], [6.758, 3.708, 9.621], [7.717, 6.801, 5.602], [5.443, 2.107, 5.739], [2.614, 6.814, 5.248], [1.752, 9.341, 5.714], [2.162, 7.166, 9.891], [5.653, 4.68, 8.895], [9.348, 0.839, 7.057], [1.266, 7.563, 7.44], [7.094, 9.122, 10.703], [9.539, 5.99, 7.046], [3.376, 6.123, 7.666], [3.848, 9.54, 14.236], [2.737, 5.715, 13.222], [9.103, 8.836, 6.187], [5.746, 9.497, 11.526], [0.632, 1.961, 9.107], [10.342, 3.314, 7.086], [9.491, 10.29, 10.224], [6.737, 2.504, 10.658], [9.23, 7.217, 6.001], [1.895, 1.894, 10.144], [0.256, 8.952, 16.24], [4.513, 4.92, 10.025], [9.243, 4.527, 9.192], [9.334, 5.139, 10.718], [4.172, 0.146, 9.043], [4.523, 8.173, 13.824], [7.403, 9.011, 16.549], [1.649, 6.46, 12.327], [0.812, 8.816, 11.469], [1.032, 7.263, 11.074], [7.96, 9.428, 8.281], [1.24, 0.916, 11.281], [7.616, 2.553, 12.012], [6.523, 4.466, 5.79], [3.907, 4.44, 5.653], [3.986, 0.092, 5.898], [7.94, 10.133, 9.772], [1.427, 7.761, 5.824], [8.323, 10.082, 6.855], [3.797, 4.731, 12.485], [2.462, 3.276, 10.837], [5.176, 6.732, 5.89], [1.083, 5.178, 8.477], [6.45, 5.825, 8.008], [5.37, 0.556, 8.038], [8.132, 4.538, 18.638], [5.169, 2.689, 11.393], [7.28, 4.682, 21.876], [0.383, 0.996, 17.948], [3.815, 7.2, 19.531], [6.956, 3.226, 19.382], [7.281, 8.463, 23.255], [0.285, 7.216, 21.674], [3.78, 4.688, 21.886], [5.531, 5.799, 22.159], [3.778, 8.466, 23.261], [0.131, 7.644, 15.363], [5.531, 0.554, 22.168], [0.28, 4.687, 21.885], [9.03, 1.917, 23.648], [8.314, 8.015, 13.026], [2.029, 1.922, 23.655], [3.78, 3.218, 23.279], [5.53, 1.919, 23.645], [0.415, 7.016, 19.322], [6.819, 6.971, 16.198], [7.707, 9.366, 18.928], [2.03, 9.614, 23.692], [2.03, 4.366, 23.698], [5.902, 7.835, 14.622], [2.061, 3.186, 19.437], [9.027, 4.362, 23.697], [0.283, 9.941, 21.875], [3.773, 1.969, 21.692], [5.536, 6.095, 20.092], [2.029, 7.172, 23.639], [2.007, 0.729, 20.032], [7.279, 1.964, 21.69], [1.768, 3.891, 16.353], [9.101, 6.054, 19.97], [2.095, 8.388, 19.477], [4.205, 3.34, 17.909], [5.738, 3.688, 16.174], [7.467, 6.462, 18.072], [3.768, 7.217, 21.675], [7.276, 1.31, 19.522], [0.282, 8.464, 23.26], [5.532, 9.61, 23.687], [2.03, 0.56, 22.173], [7.28, 9.937, 21.869], [0.081, 8.602, 17.901], [7.886, 5.494, 11.3], [3.779, 9.941, 21.875], [1.742, 10.023, 18.348], [0.28, 3.217, 23.28], [3.736, 1.916, 19.297], [9.032, 7.167, 23.627], [0.318, 2.088, 19.591], [9.03, 5.798, 22.159], [2.03, 5.804, 22.164], [6.922, 7.59, 19.626], [5.448, 5.578, 16.277], [5.533, 4.364, 23.698], [3.381, 0.624, 17.805], [9.701, 3.347, 18.517], [5.528, 7.17, 23.626], [0.282, 1.969, 21.693], [7.28, 3.215, 23.276], [1.982, 5.858, 19.988], [7.612, 3.692, 16.862], [9.029, 9.607, 23.685], [8.184, 6.098, 15.169], [6.29, 2.009, 13.612], [9.032, 0.554, 22.168], [5.402, 0.87, 19.998], [7.279, 7.211, 21.671], [2.381, 4.675, 18.076], [3.593, 6.846, 13.982], [6.112, 0.108, 12.66], [9.668, 2.513, 13.004], [9.264, 1.89, 16.411], [7.153, 6.375, 13.03], [6.246, 3.906, 14.223], [-0.149, 5.518, 15.56], [5.248, 8.442, 19.06], [3.478, 6.248, 17.875], [0.503, 5.77, 17.777], [1.848, 4.803, 14.256], [3.263, 0.658, 15.48], [2.241, 2.38, 14.542], [1.966, 3.586, 15.025], [8.289, 9.676, 14.176], [9.791, 10.178, 15.765], [7.584, 0.734, 17.545], [9.138, 0.94, 20.117], [7.584, 9.819, 17.627], [9.961, 3.375, 14.968]]}, "run_times": ["melt and quench of 2 cells with the learned potential PET-MAD, 64 runs (164 atoms): 1,966 to 5,581 s each on 4 vCPUs (AMD EPYC, Intel Xeon).", "r²SCAN relaxation, 127 runs (164 atoms): 121 to 955 s each on 16 vCPUs (AMD EPYC, Intel Xeon).", "HSE06 single point, 4 runs (164 atoms): 541 to 671 s each on 16 vCPUs (AMD EPYC)."]}